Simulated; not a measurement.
{"formula": "Y2PdAu3Ga4", "space_group": "P-4m2", "property": "relaxed structure and formation energy", "method": {"name": "r²SCAN", "program": "our DFT code", "known_error": "On alloys and other crystals with few anions or none in our tests, it missed measured formation enthalpies by 0.05 eV per atom and volumes by 1.5% on average. Its competing phases and elements may have used any of our builds. Put on one zero, their energies agreed within 0.13 meV per atom in nine of ten, but about one magnetic run in fifty ended in another state."}, "notes": ["A learned potential took the relaxation's first steps, and DFT finished it. No distortion of lower symmetry was looked for, except any that an order of spins or orbitals brings, so the crystal may be unstable against one.", "The values with spin–orbit coupling rest on a further run, with no atom moved. All the others leave it out. In our tests on six compounds, our DFT code and VASP differed by 0.01 eV per atom on average in the coupling's effect on the formation energy.", "The hull is built from a list of measured and predicted phases of these elements, in the same method. Most of those were relaxed by a learned potential and then loosely by DFT, which in a few left the potential's cell as it was.", "In our tests the cohesive energies of 22 transition metals missed by 0.4 eV per atom on average, and a compound carries its elements' errors in proportion.", "The states at the Fermi level are averaged over about 0.1 eV.", "A label such as Au1 counts that element's sites, in the structure's order.", "The formation energy is relative to hcp Y (ferromagnetic in r²SCAN, unlike the real metal; the moments lower that metal by about 40 meV per Y atom), fcc Pd (ferromagnetic in r²SCAN, unlike the real metal; the moments lower that metal by about 10 meV per Pd atom), fcc Au and α-Ga.", "Our list of phases has no other structure of this formula, so none was compared."], "values": {"formation_energy_eV_per_atom": -0.718, "energy_above_hull_meV_per_atom": 23, "cohesive_energy_eV_per_atom": 4.11, "band_gap_eV": 0.0, "states_at_fermi_level_per_eV_per_atom": 0.46, "unenhanced_sommerfeld_coefficient_mJ_per_K2_per_mol_of_atoms": 1.09, "density_g_per_cm3": 9.97, "volume_Å3_per_atom": 19.22, "magnetic_order": "none", "formation_energy_with_spin_orbit_eV_per_atom": -0.742, "band_gap_with_spin_orbit_eV": 0.0, "states_at_fermi_level_with_spin_orbit_per_eV_per_atom": 0.45, "dimensions_of_bonding": 3, "is_polar": false, "nearest_neighbours_Å": {"Au–Ga": 2.48, "Pd–Ga": 2.53, "Y–Au": 3.23}, "neighbours": {"Y": "6 Au (4 at 3.23 and 2 at 3.39 Å), 8 Ga (4 at 3.24 and 4 at 3.45 Å) and 2 Pd at 3.39 Å", "Pd": "4 Ga at 2.53 Å, 4 Au at 2.99 Å and 4 Y at 3.39 Å [distorted cuboctahedron]", "Au1": "4 Ga at 2.53 Å, 4 Pd at 2.99 Å and 4 Y at 3.39 Å [distorted cuboctahedron]", "Au2": "5 Ga (1 at 2.48 and 4 at 2.59 Å) and 4 Y at 3.23 Å", "Ga1 and Ga2": "4 Au at 2.59 Å, 4 Ga at 2.99 Å and 4 Y at 3.45 Å [distorted cuboctahedron]", "Ga3": "3 Au (1 at 2.48 and 2 at 2.53 Å), 2 Pd at 2.53 Å and 4 Y at 3.24 Å"}, "lowest_mixture_of_other_formulas": [{"formula": "YAu2Ga2", "space_group": "P4/nmm", "share_of_atoms": 0.5, "formation_energy_eV_per_atom": -0.667, "structure_is_from": "OQMD"}, {"formula": "YAuGa", "space_group": "Imm2", "share_of_atoms": 0.3, "formation_energy_eV_per_atom": -0.921, "structure_is_by_analogy": true}, {"formula": "PdGa", "space_group": "P2_13", "share_of_atoms": 0.2, "formation_energy_eV_per_atom": -0.656, "structure_is_from": "the Materials Project"}], "energy_above_that_mixture_meV_per_atom": 23}, "structure": {"cell": {"a": 4.232, "c": 10.736}, "sites": [["Y", "2g", 0, 0.5, 0.2464], ["Pd", "1a", 0, 0, 0], ["Au", "1b", 0.5, 0.5, 0], ["Au", "2g", 0, 0.5, 0.6395], ["Ga", "1c", 0.5, 0.5, 0.5], ["Ga", "1d", 0, 0, 0.5], ["Ga", "2g", 0, 0.5, 0.8702]], "relaxed_in": "r²SCAN", "before_relaxation": {"source": "a calculated one from the Alexandria database", "space_group": "P-4m2", "cell": {"a": 4.29, "c": 10.762}, "sites": [["Y", "2g", 0, 0.5, 0.2464], ["Pd", "1a", 0, 0, 0], ["Au", "1b", 0.5, 0.5, 0], ["Au", "2g", 0, 0.5, 0.6399], ["Ga", "1c", 0.5, 0.5, 0.5], ["Ga", "1d", 0, 0, 0.5], ["Ga", "2g", 0, 0.5, 0.8711]]}}, "notes_on_the_results": {"notes": ["No lower state came from starting with parallel or opposed spins."]}, "run_times": {"relaxation_and_ground_state": ["The learned potential PET-MAD, first guess at the structure, which DFT may not use (10 atoms): 14 s on 4 vCPUs (AMD EPYC).", "Our DFT code, r²SCAN single point, 8 runs (10 atoms): from 12 s (196 k-points, light settings) to 35 s (196 k-points, spin-polarised, light settings) on 4 vCPUs (AMD EPYC), summing to 2.9 min.", "Our DFT code, r²SCAN single point, 4 runs (20 atoms, spin-polarised, light settings): from 20 s (98 k-points) to 30 s (108 k-points) on 16 vCPUs (AMD EPYC), summing to 97 s.", "Our DFT code, r²SCAN relaxation (10 atoms, 196 k-points, 7 steps): 37 s on 4 vCPUs (AMD EPYC).", "Our DFT code, r²SCAN relaxation (10 atoms, 432 k-points, 4 steps): 17 s on 16 vCPUs (AMD EPYC).", "Our DFT code, r²SCAN single point with band energies (10 atoms, 256 k-points, bands at 115 k-points): 16 s on 16 vCPUs (AMD EPYC).", "Our DFT code, r²SCAN single point with density of states (10 atoms, 147 k-points, 1,176-point k-mesh for the density of states): 15 s on 16 vCPUs (AMD EPYC).", "Our DFT code, r²SCAN+SOC single point with density of states (10 atoms, 147 k-points, 1,176-point k-mesh for the density of states): 40 s on 16 vCPUs (AMD EPYC).", "Together these used 64 vCPU-minutes."]}}